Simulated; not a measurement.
{"formula": "Gd2Zn(SO4)2(TeO3)2", "space_group": "P-1", "property": "surface energy and band edges", "of": {"face": "(0 1 1)", "termination": "O, with half a plane of S2O2 at 1.29 Å, O at 1.67 Å, O at 2.35 Å and Gd at 3.12 Å beneath it as cut"}, "method": {"name": "r²SCAN on a slab, with HSE06 for the band edges that are marked so", "program": "dft", "known_error": "Magnets with a gap are untested, and on ten faces of other crystals ionisation energies were on average 0.8 eV too low in r²SCAN and 0.4 eV off in HSE06, and up to 1.7 and 1.1 too low."}, "notes": ["The slab was started in the crystal's magnetic order, and no other was tried at the face.", "The band edges are the crystal's own, and leave out the face's states in the gap.", "The moments are sizes, for each element's outermost atoms, however deep those lie. Each is within a sphere whose radius is about 0.4 of its atom's shortest bond, so a change in that bond at the face changes the value by that alone.", "The cut isn't flat, but goes round some atoms.", "The cut breaks 4.5 Gd–O (2.45 Å) and 4.5 Zn–O (2.12 Å) bonds per nm², for the two new faces together.", "The slab's atoms weren't shaken in DFT, so any distortion that orders the orbitals at the face may have been missed. In our tests with a U on six faces whose ions have a choice of orbitals, shaking lowered two surface energies, by 12 and 23%.", "The slab is bare and stoichiometric. A learned potential (PET-OMat, with Tb for Gd) chose its cut and starting positions, from which r²SCAN relaxed it, with its middle held. A reconstruction may have been missed.", "The remaining notes are on the crystal's structure and ground state.", "The gap in r²SCAN is typically 20 to 30% too narrow, by our tests.", "With spin–orbit coupling a gap in r²SCAN is usually too narrow, so it needn't be nearer the real one than the gap without.", "r²SCAN can choose the wrong magnetic order, or give one to a crystal that really has none."], "caution": "The crystal's structure or ground state is in some doubt; see the notes after the results.", "structure": {"cell": {"a": 5.286, "b": 7.879, "c": 8.147, "alpha": 64.13, "beta": 73.21, "gamma": 85.59}, "sites": [["Gd", "2i", 0.0813, 0.2516, 0.5167], ["Zn", "1a", 0, 0, 0], ["Te", "2i", 0.4837, 0.7293, 0.1587], ["S", "2i", 0.2363, 0.7526, 0.7522], ["O", "2i", 0.1057, 0.5912, 0.7567], ["O", "2i", 0.1281, 0.7721, 0.9303], ["O", "2i", 0.1798, 0.9218, 0.589], ["O", "2i", 0.2503, 0.924, 0.1638], ["O", "2i", 0.253, 0.5627, 0.3921], ["O", "2i", 0.2801, 0.1923, 0.7512], ["O", "2i", 0.4764, 0.2688, 0.281]], "relaxed_in": "r²SCAN", "starting_structure": "a calculated one from the Materials Project", "slab": {"atoms": 63, "thickness_A": 19.9, "surface_cell": {"a": 5.29, "b": 8.51, "gamma": 101.8}}}, "values": {"surface_energy_J_per_m2": 0.6, "ionisation_energy_eV": 9.47, "electron_affinity_eV": 5.12, "ionisation_energy_hse06_eV": 10.47, "electron_affinity_hse06_eV": 4.68, "gap_at_face_eV": 3.52, "filled_surface_states_above_valence_top_eV": 0.82, "tensile_surface_stress_averaged_over_directions_N_per_m": 0.6, "outer_atoms_move_out_from_slab_middle_A": {"O": -0.17}, "moment_within_spheres_of_topmost_atoms_μB": {"Gd": 6.84}, "their_moment_within_spheres_in_the_crystal_μB": {"Gd": 6.87}}, "ground_state": {"method": "r²SCAN", "program": "dft", "energy_above_hull_meV_per_atom": 0, "magnetic_order": "ferromagnetic", "kind_of_order_is_decided_in_this_method": false}, "notes_on_the_results": {"notes": ["The values leave out spin–orbit coupling, which takes the crystal's gap from 4.35 to 4.20 eV, and can move both band edges.", "The remaining notes are on the crystal's structure and ground state.", "The magnetic order is undecided, since the lowest states are too close to rank with confidence."]}, "run_times": {"this_property": ["The learned potential PET-OMat, first guess at the structure, which DFT may not use (21 atoms): 20 s on 4 vCPUs (Intel Xeon).", "The learned potential PET-OMat, screening and relaxations of candidate slabs, 3 runs (at most 96 atoms): from 2.0 min (1 face) to 13 min (14 faces) on 16 vCPUs (AMD EPYC), summing to 19 min.", "r²SCAN relaxation in a fixed cell, 8 runs (spin-polarised, cell with vacuum): from 1.8 min (63 atoms, 8 k-points, 7 steps) to 4.7 min (84 atoms, 6 k-points, 7 steps) on 16 vCPUs (Intel Xeon), summing to 23 min.", "r²SCAN single point, 16 runs (spin-polarised): from 9 s (21 atoms, 48 k-points) to 2.9 min (126 atoms, 6 k-points, cell with vacuum) on 16 vCPUs, summing to 17 min.", "r²SCAN single point with band energies, 6 runs (spin-polarised): from 14 s (21 atoms, 24 k-points, bands at 1 k-point) to 7.5 min (126 atoms, 6 k-points, bands at 17 k-points, cell with vacuum) on 16 vCPUs (Intel Xeon), summing to 16 min.", "HSE06 single point with band energies (21 atoms, 24 k-points, bands at 2 k-points, spin-polarised): 84 s on 16 vCPUs (Intel Xeon).", "HSE06 single point, 4 runs (spin-polarised, cell with vacuum): from 2.5 min (42 atoms, 6 k-points) to 14 min (84 atoms, 4 k-points) on 16 vCPUs (Intel Xeon), summing to 23 min.", "Together these used 27 vCPU-hours.", "These runs were for 4 cuts of its faces together."]}}